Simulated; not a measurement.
{"formula": "ScNpMoO6", "space_group": "P4_2nm", "property": "magnetic ground state among collinear orders", "method": {"name": "r²SCAN+U (U = 1 eV on Np and 2.7 eV on Mo)", "program": "dft", "known_error": "Our tests don't give its error for the magnetic order of a compound of Np or Pu, and it can choose the wrong order, or give one to a crystal that really has none."}, "notes": ["The moments are spins alone, and a site's is that within a sphere whose radius is about 0.4 of its atom's shortest bond. That holds only a third to three quarters of a 4d or 5d ion's spin.", "A label such as O1 counts that element's sites, in the structure's order.", "The values with spin–orbit coupling rest on a further run, with no atom moved and the spins started along c. All the others leave it out. A small change in an actinide's spin doesn't show that the coupling matters little.", "The moments on neptunium are the spins alone, without the orbital moment, which opposes the spin and is usually as large or larger. The real moments on neptunium, and their order, may be quite different, or they may vanish.", "The gap in r²SCAN+U may be too narrow, but a U on Mo or W can also open a gap in a crystal that is really a metal."], "caution": "Some of these results are doubtful; see the notes after them.", "structure": {"cell": {"a": 4.852, "c": 9.75}, "sites": [["Sc", "2a", 0, 0, 0], ["Np", "2a", 0, 0, 0.3351], ["Mo", "2a", 0, 0, 0.6691], ["O", "4c", 0.1932, 0.1932, 0.1701], ["O", "4c", 0.1926, 0.1926, 0.5011], ["O", "4c", 0.1948, 0.1948, 0.8351]], "relaxed_in": "r²SCAN+U (U = 1 eV on Np and 2.7 eV on Mo)", "starting_structure": "a calculated one from the Alexandria database"}, "values": {"magnetic_order": "ferromagnetic", "kind_of_order_is_decided_in_this_method": true, "net_moment_μB_per_formula_unit": 4.0, "magnetisation_T": 0.41, "site_moments_μB": {"Np": 1.42, "Mo": 1.61, "O1": -0.07, "O2": -0.06, "O3": -0.05}, "with_spin_orbit": {"sizes_of_spin_moments_μB": {"Np": 1.31, "Mo": 1.61}, "net_spin_moment_μB_per_formula_unit": 3.93}, "without_it_on_the_same_k_points": {"sizes_of_spin_moments_μB": {"Np": 1.42, "Mo": 1.61}, "net_spin_moment_μB_per_formula_unit": 4.0}, "list_of_orders": [{"order": "parallel spins", "energy_meV_per_magnetic_atom": 0}, {"order": "spins opposed in none of the Mo–Np pairs at 3.26 Å and 1/4 at 3.79 Å", "energy_meV_per_magnetic_atom": 19.0}, {"order": "spins opposed in none of the Mo–Np pairs at 3.26 Å, half at 3.79 Å and all at 6.49 Å", "energy_meV_per_magnetic_atom": 31}, {"order": "spins opposed in none of the Mo–Np pairs at 3.26 Å, half at 3.79 Å and none at 6.49 Å", "energy_meV_per_magnetic_atom": 35}, {"order": "spins opposed in all of the Mo–Np pairs at 3.26 Å and none at 3.79 Å", "energy_meV_per_magnetic_atom": 40}, {"order": "Mo opposed to Np (spins opposed in all of the Mo–Np pairs at 3.26 Å and all at 3.79 Å) (0.7 μB on Np)", "energy_meV_per_magnetic_atom": 98}]}, "ground_state": {"method": "r²SCAN+U", "program": "dft", "energy_above_hull_meV_per_atom": 134}, "notes_on_the_results": {"notes": ["By their coarse meshes of k-points, the list's energies can be several meV off.", "This is the lowest state found from 15 collinear starts. The list's distances and energies, per Np or Mo atom, are from rougher runs with fewer k-points, on the structure relaxed from parallel spins. An order that turns over less often, as with two layers up and two down, or unevenly, as with one spin in four, lies closer to parallel spins, at +17.9 meV per Np or Mo atom with the full k-points, but isn't counted as the best other state. At least one more order whose period is longer than the shortest in its direction lies closer too, and isn't counted either. The list leaves out further states, from +38 up.", "The electrons with a U may settle in several states, and this is the lowest that a search found in this cell."]}}